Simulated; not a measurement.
{"formula": "Ag15InAl4", "space_group": "P4/mmm", "property": "optical response and colour of a metal", "method": {"name": "r²SCAN", "program": "dft", "known_error": "In our tests on 21 metals, its reflectance near 633 nm missed the measured one by 4 percentage points in the median, but by 19 to 28 in copper, TiN and AuAl₂, and in an earlier test by 38 in VN."}, "notes": ["The spectrum is that of independent particles, without local fields or spin–orbit coupling. The free electrons' damping isn't calculated, but taken as 0.1 eV. The transitions between bands are smeared by 0.1 eV, and their lifetimes, which would smooth peaks and dips, are left out.", "A reflectance is a flat surface's at normal incidence, and the colour is that of its mirror reflection in daylight. They and ε are means over polarisations. The film is free-standing and has that mean ε, and the sunlight is AM1.5G. The sphere is far smaller than the wavelength, and a value for a range is a mean over photon energy. The dip is the lowest clear local minimum from 390 to 750 nm, and its place is only rough.", "r²SCAN puts the filled d bands of Ag too high, so any transitions from them begin too low, in a true metal by some tenths of an eV.", "The lowest plasmon is taken as the first energy at which ε₁ rises through zero with an ε₂ under 2, or under 5 if that zero is sharp."], "structure": {"cell": {"a": 4.072, "c": 20.491}, "sites": [["Ag", "1a", 0, 0, 0], ["Ag", "2e", 0, 0.5, 0.5], ["Ag", "2g", 0, 0, 0.205], ["Ag", "2g", 0, 0, 0.4016], ["Ag", "4i", 0, 0.5, 0.1068], ["Ag", "4i", 0, 0.5, 0.3034], ["In", "1c", 0.5, 0.5, 0], ["Al", "2h", 0.5, 0.5, 0.2048], ["Al", "2h", 0.5, 0.5, 0.4019]], "relaxed_in": "r²SCAN", "starting_structure": "a calculated one from the Alexandria database"}, "values": {"unscreened_plasma_energy_of_free_electrons_eV": 7.96, "least_unscreened_plasma_energy_over_polarisations_eV": 7.69, "polarisation_of_plasmon_and_onset": "none, as they are those of the mean ε", "lowest_plasmon_eV": null, "interband_onset_eV": null, "reflectance_percent": {"450 nm": 65, "550 nm": 80, "633 nm": 78, "650 nm": 77}, "permittivity_at_633_nm": {"ε1": -18, "ε2": 13}, "dip_in_reflectance": {"wavelength_nm": 690, "reflectance_percent": 76}, "interband_ε2": {"0.5 eV": 27, "0.75 eV": 27, "1 eV": 7.6, "1.25 eV": 5.5, "1.5 eV": 8.0, "2 eV": 11, "3 eV": 6.5, "5 eV": 4.3}, "plasmonic_quality_−ε1/ε2_at_633_nm": 1.4, "colour_CIELAB": {"L*": 91, "a*": -2, "b*": 11, "C*": 11}, "sunlight_absorbed_by_an_opaque_piece_percent": 19, "daylight_through_a_10_nm_film_percent": 36, "width_of_hyperbolic_range_eV": 0.0, "absorption_of_a_small_sphere_in_water_um2_per_um3": {"400 to 700 nm": 23, "700 to 1350 nm": 2.4}, "mean_interband_ε2_from_800_to_2500_nm": 15}, "ground_state": {"method": "r²SCAN", "program": "dft", "energy_above_hull_meV_per_atom": 40, "magnetic_order": "none"}, "notes_on_the_results": {"notes": ["The free electrons' plasma energy is 7.96 eV (8.1 across c and 7.7 along c). The mean ε₁ first rises through zero at 8.37 eV, but with an ε₂ of 2.3 that is too damped to count as a plasmon. With such a loss a zero counts only if its width is under a fifth of its energy, and this one's width is more than that energy. The mean ε has no plasmon up to 22 eV.", "Up to 8 eV, the mean ε₂ of the transitions between bands has a local peak of 13 at 1.8 eV. It is already over 1 at 0.3 eV, the lowest energy that is looked at, so no onset is given.", "The absorption of a small sphere of it in water has no strong, clear peak between 0.5 and 5 eV, but rises to 98 μm² per μm³ by 5 eV. The sphere's plasmon needs ε₁ near −3.5 and a small ε₂."]}, "run_times": {"this_property": ["r²SCAN single point with independent-particle optics (20 atoms, 256 k-points, 128-point k-mesh for the optics, 261 bands, k·p interpolation between the k-points): 50 s on 16 vCPUs (AMD EPYC)."]}}